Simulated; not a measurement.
{"formula": "CdHfSiO5", "space_group": "C2/c", "property": "band gap", "method": {"name": "HSE06, without phonons or spin–orbit coupling, but for the values that name the coupling", "program": "dft", "known_error": "In our tests on crystals other than halides to which it gave 4 to 6 eV, HSE06 missed 14 measured band gaps by 0.4 eV on average, nearly always too narrow, and 28 edges of absorption by as much, either way."}, "notes": ["The change that spin–orbit coupling makes to the gap is from HSE06 made self-consistent with it.", "Coordinates of k are in the reciprocal axes of the conventional cell."], "values": {"band_gap_eV": 4.62, "gap_type": "indirect", "valence_top_at": "zone-boundary point k = (0.5, 0.5, −0.5)", "conduction_bottom_at": "Γ", "least_direct_gap_eV": 4.69, "least_direct_gap_at": "Γ", "band_gap_with_spin_orbit_eV": 4.62, "least_direct_gap_with_spin_orbit_eV": 4.68}, "structure": {"cell": {"a": 6.831, "b": 8.718, "c": 7.479, "beta": 114.37}, "sites": [["Cd", "4e", 0, 0.3341, 0.25], ["Hf", "4a", 0, 0, 0], ["Si", "4e", 0, 0.6761, 0.25], ["O", "4e", 0, 0.0901, 0.25], ["O", "8f", 0.1021, 0.2154, 0.6322], ["O", "8f", 0.1756, 0.4417, 0.9039]], "relaxed_in": "r²SCAN", "starting_structure": "a calculated one from the Alexandria database"}, "ground_state": {"method": "r²SCAN", "program": "dft", "energy_above_hull_meV_per_atom": 37, "band_gap_eV": 3.56, "band_gap_with_spin_orbit_eV": 3.56, "magnetic_order": "none"}, "run_times": {"this_property": ["HSE06 single point with band energies, 2 runs (16 atoms): 7 s (3×3×3 k-mesh, bands at 1 k-point) and 22 s (30 k-points, bands at 4 k-points) on 16 vCPUs.", "HSE06+SOC single point with band energies (16 atoms, 3×3×3 k-mesh, bands at 1 k-point): 56 s on 16 vCPUs (AMD EPYC).", "Together these used 23 vCPU-minutes."]}}